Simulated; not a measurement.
{"formula": "Cs2SrCoF6", "space_group": "Fm-3m", "property": "magnetic ground state among collinear orders", "method": {"name": "r²SCAN+U (U = 2.3 eV on Co)", "program": "dft", "known_error": "On oxides and halides with a U in our tests, it told rightly whether a magnet has a net moment or is an antiferromagnet in 158 of 184, missed measured ordered moments by 0.3 μB on average, and gave an order to 10 of 11 that really have none. Its competing phases and elements may have used any of our builds. Put on one zero, their energies agreed within 0.13 meV per atom in nine of ten, but about one magnetic run in fifty ended in another state."}, "notes": ["The moments are spins alone, and a site's is that within a sphere whose radius is about 0.4 of its atom's shortest bond.", "In our tests on five chlorides and bromides, the gap in r²SCAN with a U was up to 1.5 eV too narrow. We have tested no fluoride, whose gap may be several eV too narrow.", "With a U, an order of the d orbitals can distort a crystal far more than it really does."], "caution": "Some of these results are doubtful; see the notes after them.", "values": {"magnetic_order": "ferromagnetic", "kind_of_order_is_decided_in_this_method": false, "net_moment_μB_per_formula_unit": 3.0, "magnetisation_T": 0.2, "site_moments_μB": {"Co": 2.67}, "list_of_orders": [{"order": "spins opposed in half of the Co–Co pairs at 6.32 Å", "energy_meV_per_magnetic_atom": -0.2}, {"order": "parallel spins", "energy_meV_per_magnetic_atom": 0}, {"order": "spins opposed in 2/3 of the Co–Co pairs at 6.32 Å", "energy_meV_per_magnetic_atom": 0.0}, {"order": "no moments", "energy_meV_per_magnetic_atom": 2973}]}, "structure": {"cell": {"a": 8.943}, "sites": [["Cs", "8c", 0.25, 0.25, 0.25], ["Sr", "4a", 0, 0, 0], ["Co", "4b", 0.5, 0.5, 0.5], ["F", "24e", 0.2686, 0, 0]], "relaxed_in": "r²SCAN+U (U = 2.3 eV on Co)", "starting_structure": "a calculated one from the Alexandria database"}, "ground_state": {"method": "r²SCAN+U", "program": "dft", "energy_above_hull_meV_per_atom": 14}, "notes_on_the_results": {"notes": ["By their coarse meshes of k-points, the list's energies can be several meV off.", "The lowest orders that were compared lie within 1 meV per magnetic atom of each other, so in this method the crystal would order only below about 10 K, if at all, unless other pairs of spins couple more strongly.", "The crystal's relaxation began in space group I4/mmm with 10 atoms in the primitive cell, and ended within 0.03 Å of the higher symmetry of space group Fm-3m.", "The magnetic order is undecided, since the lowest states are too close to rank with confidence. One of them has opposed spins and no net moment, and the values are for another.", "No state is clearly lower than this one, of those found from four collinear starts. The list's distances and energies, per Co, are from rougher runs with fewer k-points, on the structure relaxed from parallel spins. With the two compared states relaxed and with the full k-points, the best other state lies 0.2 meV per Co lower. That is so slight that parallel spins are shown by convention. In the list, the state at +2973 is a metal.", "The electrons with a U may settle in several states, and this is the lowest that a search found in this cell. The orbitals with a U have less symmetry than the starting structure, and the atoms were free to follow. A run that starts from free atoms' orbitals, with high parallel spins, ends instead in another insulating state. That lies 10 meV per atom above the lowest state that a search of the orbitals finds, with both on a starting guess that a learned potential had relaxed and DFT hadn't."]}}